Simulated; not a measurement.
{"formula": "Li2SnF6", "space_group": "P-31m", "property": "Mössbauer parameters", "of": {"nucleus": "119Sn"}, "method": {"name": "r²SCAN", "program": "dft", "known_error": "In our tests its isomer shifts missed 27 measured ones by 0.12 mm/s on average, and its splittings were typically a quarter off, and too large for tin(II)."}, "notes": ["The parameters are for atoms at rest. Velocities are for the γ ray of 23.87 keV. The splitting has the sign of eQVzz, for the excited level's tabulated quadrupole moment Q of −132 mb (Stone, IAEA, INDC(NDS)-0833, 2021).", "The isomer shift is against CaSnO₃ or SnO₂, from the density at the nucleus by a straight line that is fitted to the measured shifts of 27 sites. How well it ranks similar crystals hasn't been tested.", "Spin–orbit coupling is left out, which can move the gradients at and beside Sn. In our tests it moved some heavy elements' by next to nothing, and Bi's in Bi₂Se₃ by over half.", "The remaining notes are on the crystal's structure and ground state.", "The gap of a halide in r²SCAN is typically 25 to 35% too narrow, by our tests."], "caution": "The crystal's structure or ground state is in some doubt; see the notes after the results.", "values": {"sites": {"Sn": {"isomer_shift_mm_per_s": -0.34, "quadrupole_splitting_mm_per_s": 0.11, "Vzz_1e21_V_per_m2": -1.32, "asymmetry": 0, "Vzz_axis": "along c"}}}, "structure": {"cell": {"a": 4.924, "c": 4.554}, "sites": [["Li", "2c", "1/3", "2/3", 0], ["Sn", "1b", 0, 0, 0.5], ["F", "6k", 0.3269, 0, 0.2466]], "relaxed_in": "r²SCAN", "starting_structure": "a calculated one from the Materials Project"}, "ground_state": {"method": "r²SCAN", "program": "dft", "energy_above_hull_meV_per_atom": 0, "magnetic_order": "none"}, "notes_on_the_results": {"notes": ["By Löwdin's projections, Sn's valence shell holds 0.70 s and 1.20 p electrons, of which the p orbital along the axis of Vzz holds 0.41 electrons, and the two across it 0.40 each on average. These counts move charge from anions to cations, so they compare only between sites with like neighbours, and to about 0.03 electron. In our tests an imbalance of under 0.2 electron followed the gradient poorly. In a few test crystals an s electron was worth about +3.6 mm/s of shift, and a p electron −0.4.", "The remaining notes are on the crystal's structure and ground state.", "Learned potentials relaxed some other structures of this formula and put them higher, and DFT didn't calculate them, so one may still be lower."]}, "run_times": {"this_property": ["r²SCAN single point with electric field gradients (9 atoms, 8×8×8 k-mesh): 10 s on 4 vCPUs (Intel Xeon).", "r²SCAN single point (9 atoms, 8×8×8 k-mesh): 10 s on 4 vCPUs (Intel Xeon).", "Together these used 80 vCPU-seconds."]}}